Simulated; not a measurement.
{"formula": "Mg2PtZn", "space_group": "Pmmn", "property": "plasma frequency and Fermi velocity", "method": {"name": "r²SCAN", "program": "The DFT code and BoltzTraP2 26.3.1", "known_error": "In our tests on 28 metals, its plasma frequencies missed the measured ones by 13% in the median and were mostly too high, most of all in the magnets Fe and FeSn, at 1.7 and 2.6 times the measured."}, "notes": ["BoltzTraP2 interpolated the bands from 1790 irreducible k-points. The sums over the Fermi surface are at 300 K, without spin–orbit coupling. The plasma frequency is Drude's, unscreened. All electrons are taken to have one mean free path λ, which isn't calculated. Correlations that make electrons heavier are left out."], "values": {"plasma_frequency_eV": 7.24, "rms_fermi_velocity_1e5_m_per_s": 9.95, "resistivity_times_mean_free_path_1e-16_ohm_m2": 9.71, "lowest_plasma_frequency_eV": 6.73, "highest_plasma_frequency_eV": 7.82, "resistivity_times_mean_free_path_along_best_axis_1e-16_ohm_m2": 8.48, "resistivity_times_mean_free_path_along_worst_axis_1e-16_ohm_m2": 10.9}, "structure": {"origin_choice": 2, "cell": {"a": 4.565, "b": 5.841, "c": 4.847}, "sites": [["Mg", "4e", 0.25, 0.0018, 0.1897], ["Pt", "2a", 0.25, 0.25, 0.6875], ["Zn", "2b", 0.25, 0.75, 0.6543]], "relaxed_in": "r²SCAN", "starting_structure": "a calculated one from the Alexandria database"}, "ground_state": {"method": "r²SCAN", "program": "dft", "energy_above_hull_meV_per_atom": 57, "magnetic_order": "none"}, "notes_on_the_results": {"notes": ["The plasma frequency is 7.82 eV along a, 7.11 along b and 6.73 along c, with a root mean square of 7.24. On their own k-mesh, these sums have 0.33 states per eV and atom at the Fermi level.", "The resistivity times λ is 8.48 × 10⁻¹⁶ Ω m² along a, 10.0 along b and 10.9 along c, with a harmonic mean of 9.71.", "The remaining notes are on the crystal's structure and ground state.", "The crystal lies 57 meV per atom above another structure of this formula, one built by analogy with a form of Mg₂RhZn, in space group Cmcm."]}, "run_times": {"this_property": ["r²SCAN single point with band energies (8 atoms, 360 k-points, bands at 112 k-points): 24 s on 4 vCPUs (Intel Xeon).", "r²SCAN single point with band energies, 6 runs (8 atoms, 360 k-points): from 8 s (bands at 320 k-points) to 23 s (bands at 1,790 k-points) on 16 vCPUs, summing to 90 s.", "BoltzTraP2, band interpolation and Boltzmann transport, 4 runs (8 atoms, 4 bands): from 11 s (270 irreducible k-points) to 24 s (1,790 irreducible k-points) on 4 vCPUs (AMD EPYC), summing to 58 s.", "Together these used 29 vCPU-minutes."]}}